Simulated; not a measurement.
{"formula": "Bi2GeO5", "space_group": "Cmc2_1", "property": "Pockels effect", "method": {"name": "r²SCAN perturbation theory for χ⁽²⁾, the Raman tensors, the Born charges and the vibrations at Γ, in a clamped cell at 0 K and at low optical frequency", "program": "The DFT code, with our own scripts for combining those by Veithen, Gonze and Ghosez's formula", "known_error": "In our tests on ten bulk crystals with gaps over 1.5 eV in r²SCAN, a main entry was typically 16% from the measured one and 0.6 to 1.3 times it, but three or four times off against films of AlN and GaN, and other entries were rougher."}, "notes": ["r is in Voigt's notation, with x, y and z along a, b and c. Symmetry gives the entries that aren't listed, and all change sign in the inverted crystal.", "Each largest value is over all polarisations of the light and directions of the field. The field's sense, which isn't given, is the one that makes r positive, and its parts' signs follow that.", "A field E changes the refractive index n by −n³rE/2.", "Where a cation has a lone pair, as Pb, Bi and Sn can, r²SCAN can greatly overstate the polar distortion, as it did in PbTiO₃ and Sn₂P₂S₆.", "The tests that give the known error had no compound of Bi.", "The values leave out spin–orbit coupling.", "The remaining notes are on the crystal's structure and ground state.", "With spin–orbit coupling a gap in r²SCAN is usually too narrow, so it needn't be nearer the real one than the gap without."], "caution": "The crystal's structure or ground state is in some doubt; see the notes after the results.", "values": {"largest_r_pm_per_V": 9.99, "largest_n3r_pm_per_V": 110, "largest_n3r_over_the_permittivity_along_the_field_pm_per_V": 2.89, "of_the_largest_r": {"light_polarised": "at θ = 54° from z and φ = 90° from x", "field": "at θ = 42° from z and φ = 90° from x", "electrons_part_pm_per_V": 0.7, "ions_part_pm_per_V": 9.29, "clamped_permittivity_along_the_field": 38.2, "vibrations_that_give_most": [{"frequency_cm-1": 59, "part_pm_per_V": 3.28, "kinetic_energy": "72% on Bi, 16% on Ge and 12% on O"}, {"frequency_cm-1": 72, "part_pm_per_V": 3.18, "kinetic_energy": "43% on Ge, 32% on Bi and 25% on O"}]}, "r_pm_per_V": {"r23": 8.91, "r42": 7.01, "r33": 4.66, "r13": 3.95, "r51": 2.2}, "electrons_parts_pm_per_V": {"r23": 0.61, "r42": 0.6, "r33": 0.09, "r13": 0.35, "r51": 0.33}, "ions_parts_pm_per_V": {"r23": 8.3, "r42": 6.41, "r33": 4.57, "r13": 3.6, "r51": 1.88}, "refractive_indices_for_light_polarised": {"along a": 2.145, "along b": 2.217, "along c": 2.234}}, "structure": {"cell": {"a": 15.722, "b": 5.52, "c": 5.402}, "sites": [["Bi", "8b", 0.1684, 0.2194, 0], ["Ge", "4a", 0, 0.3138, 0.4577], ["O", "4a", 0, 0.4164, 0.7717], ["O", "8b", 0.0959, 0.1682, 0.4064], ["O", "8b", 0.2481, 0.0147, 0.7235]], "relaxed_in": "r²SCAN", "starting_structure": "a calculated one from the Materials Project"}, "ground_state": {"method": "r²SCAN", "program": "dft", "energy_above_hull_meV_per_atom": 8, "magnetic_order": "none"}, "notes_on_the_results": {"notes": ["The electrons' response keeps r²SCAN's own gap, which is about 3.1 eV on its k-mesh, though a mesh can miss the band edges. The cell is clamped, as above its acoustic resonances, so the part that a piezoelectric strain adds is left out.", "The product n³r is largest for about the same light and field as r.", "The ratio of n³r to the clamped permittivity along the field is largest for about the same light and field as r.", "The remaining notes are on the crystal's structure and ground state.", "Learned potentials relaxed some other structures of this formula and put them higher, and DFT didn't calculate them, so one may still be lower.", "Without spin–orbit coupling, a wide gap in r²SCAN of an oxide of Bi is typically within about 10% of the measured edge of absorption."]}, "run_times": {"this_property": ["r²SCAN DFPT Raman tensors and χ⁽²⁾ with their ground state (16 atoms, 3×3×3 k-mesh, 6×6×6 k-mesh for the field's response in a reduced basis): 15 min on 16 vCPUs (AMD EPYC).", "r²SCAN DFPT Γ-point phonons, permittivity and Born charges with their ground state (16 atoms, 36 k-points, 240-point k-mesh for the field's response in a reduced basis): 4.2 min on 16 vCPUs (AMD EPYC).", "Together these used 5.0 vCPU-hours."]}}